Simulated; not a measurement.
{"formula": "LaFeO3", "space_group": "Pnma", "property": "relaxed structure and ground state", "method": {"name": "r²SCANh", "program": "dft", "in_general": "The crystal is relaxed with density functional theory in a plane-wave PAW code, using r²SCANh, a hybrid of r²SCAN with a tenth of exact exchange, with spin. DFT starts from a learned potential's guess (PET-MAD or PET-OMat) where that lies near the starting structure, and from the starting structure too where the guess goes far. A few collinear magnetic orders are tried wherever a moment survives, and the relaxation keeps the starting symmetry unless such an order lowers it. All this is at 0 K, for perfectly ordered crystals, without zero-point energy, spin–orbit coupling, a Hubbard U or long-range dispersion forces. Here r²SCAN relaxes each crystal first and searches its magnetic orders. r²SCANh then relaxes it again on a coarser k-mesh, and its energy is corrected to the usual mesh by the change that r²SCAN shows between the two. That leaves an error of about 2 meV per atom in an insulator, and up to 20 in a metal. Where both functionals give a crystal no moments and a gap of over 0.15 eV, and r²SCAN shows that the coarser mesh displaces its structure, that is corrected in the same way."}, "values": {"volume_Å3_per_atom": 12.08, "density_g_per_cm3": 6.67, "formation_energy_eV_per_atom": -2.885, "band_gap_eV": 3.11, "least_direct_gap_eV": 3.11, "magnetic_order": "antiferromagnetic", "net_spin_moment_μB_per_formula_unit": 0.0, "largest_atomic_spin_moment_μB": 3.92}, "structure": {"cell": {"a": 5.565, "b": 7.84, "c": 5.539}, "sites": [["La", "4c", 0.032, 0.25, 0.4931], ["Fe", "4a", 0, 0, 0], ["O", "4c", 0.4848, 0.25, 0.5751], ["O", "8d", 0.2161, 0.5401, 0.7169]], "relaxed_in": "r²SCANh", "starting_structure": "a measured one from the Crystallography Open Database", "before_relaxation": {"space_group": "Pnma", "cell": {"a": 5.565, "b": 7.852, "c": 5.555}, "sites": [["La", "4c", 0.0289, 0.25, 0.4933], ["Fe", "4a", 0, 0, 0], ["O", "4c", 0.486, 0.25, 0.5741], ["O", "8d", 0.2173, 0.5394, 0.7182]]}}, "measured": ["Measured at 275 K: a = 5.565 Å, b = 7.852 Å and c = 5.555 Å (Dixon et al., Journal of Solid State Chemistry, 2015; COD 1561805). The relaxed volume is 0.4% smaller. In the measured cell, the relaxed fractional coordinates put every atom within 0.02 Å of its measured place."], "notes_on_the_results": {"notes": ["Relaxed LaFeO₃: space group Pnma, 20 atoms in the primitive cell, 12.08 Å³ per atom, 6.67 g/cm³", "Neighbours: La has 10 O at 2.41 to 3.16 Å [2 more O at 3.29 Å]. Fe has 6 O (2 at 2.00 and 4 at 2.01 Å) [FeO₆ octahedron]. O1 has 2 Fe at 2.01 Å (156° apart) and 4 La (2 at 2.41 to 2.56 and 2 at 3.08 to 3.16 Å). O2 has 2 Fe at 2.00 and 2.01 Å (156° apart) and 3 La (1 at 2.44, 1 at 2.65 and 1 at 2.79 Å). The shortest La–Fe distance is 3.26 Å, La–La 3.87 Å and Fe–Fe 3.92 Å.", "Formation energy: −2.885 eV per atom, from double hcp La (space group P6_3/mmc), ferromagnetic bcc Fe (space group Im-3m) and O₂ molecules.", "Magnetism: antiferromagnetic, with no net moment. Spins are opposed in all of the Fe–Fe pairs at 3.92 Å and in none at 5.55 Å. The spins form alternating (110) layers, 2.3 Å apart. The pairs that O bridges at over 140° are Fe–O–Fe at 3.92 Å (156°), all opposed. The moments within atomic spheres, whose radii are about 0.4 of each atom's shortest bond and so grow with it, are Fe ±3.92 μB. r²SCAN searched the magnetic orders from 18 collinear starts, and its best with opposed spins was then relaxed in r²SCANh, as were parallel spins. In r²SCANh it lies 247 meV per Fe below them. On r²SCANh's own k-mesh, which can miss the band edges, the parallel state's gap is 1.31 eV, against this one's 3.11. In r²SCAN itself, the best order with opposed spins lies 311 meV per Fe below parallel spins. The parallel state has little or no gap there.", "r²SCAN had relaxed the crystal to 12.14 Å³ per atom.", "Band gap (r²SCANh): 3.11 eV, direct, at the zone-boundary point k = (0, 0.5, 0.5). The conduction bands are as low at Γ, to within 0.01 eV. On this structure r²SCAN's gap is 1.72 eV, and direct. Here k is in the reciprocal axes of the conventional cell."]}, "run_times": {"this_calculation": ["r²SCAN single point, 7 runs (20 atoms): from 13 s (90 k-points, light settings) to 19 s (90 k-points, spin-polarised, light settings) on 4 vCPUs, summing to 1.8 min.", "r²SCAN single point, 22 runs (spin-polarised): from 6 s (20 atoms, 90 k-points, light settings) to 29 s (40 atoms, 45 k-points, light settings) on 16 vCPUs, summing to 5.0 min.", "r²SCAN single point (40 atoms, 48 k-points, spin-polarised, light settings): 4 s on one H100 GPU.", "r²SCAN relaxation (20 atoms, 150 k-points, spin-polarised, 5 steps): 12 s on 16 vCPUs (AMD EPYC).", "r²SCAN relaxation (20 atoms, 36 k-points, spin-polarised, 6 steps): 23 s on 4 vCPUs (AMD EPYC 9R45).", "r²SCANh single point, 2 runs (20 atoms, 24 k-points, spin-polarised): 43 to 71 s each on 16 vCPUs (AMD EPYC).", "PBEsol+U single point, 3 runs (20 atoms, 18 k-points, spin-polarised): 10 to 26 s each on 4 vCPUs, summing to 47 s.", "r²SCANh single point, 2 runs (20 atoms, 24 k-points, spin-polarised): 1.9 to 2.7 min each on 16 vCPUs (AMD EPYC).", "PBEsol+U search for the lowest filling of the orbitals (20 atoms, 18 k-points, spin-polarised, light settings): 28 s on 4 vCPUs (Intel Xeon 6975P-C).", "r²SCANh relaxation, 2 runs (20 atoms, 24 k-points, spin-polarised): 71 s (5 steps) and 2.0 min (4 steps) on 16 vCPUs.", "r²SCAN single point with band energies, 4 runs (20 atoms, 150 k-points, spin-polarised): from 15 s (bands at 64 k-points) to 52 s (bands at 10 k-points) on 16 vCPUs, summing to 1.9 min.", "r²SCANh single point with band energies (20 atoms, 36 k-points, bands at 4 k-points, spin-polarised): 57 s on 16 vCPUs (AMD EPYC).", "Together these used 5.0 vCPU-hours and 4 s of an H100."]}}